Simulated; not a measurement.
{"material": "amorphous SiO₂/largely crystalline HfO₂ with an oxide layer of 75% Lu and 25% Pm", "family": "dipole layers between amorphous silica and largely crystalline hafnia", "design": {"dopant": "Pm", "codopant": "Lu", "share": 75}, "added_cations_1e14_per_cm2": {"Lu": 5.44, "Pm": 1.81}, "method": "Learned potentials made this structure. NEP89 quenched the two films, and PET-MAD relaxed them, and then, with every mass set to 25 u, melted the middle of the stack at 5000 K, held it at 3200 K for 4.5 ps, cooled it to 1400 K in 9 ps and then to 100 K, and relaxed it. r²SCAN in our DFT code at 500 eV (PAW, Γ point, dipole correction) then relaxed it for up to 12 steps, towards 0.12 eV/Å. Atoms tagged 0 stayed where the potentials put them, and those tagged 2 moved as one body. The undoped stacks' and crystalline oxides' values were calculated beforehand in our DFT code, with the same PAW files. A threshold shift is the vacuum step of a blank, which is the same stack with a layer of HfO₂, less this stack's. The learned potential is poor for open 4f shells, so it melted La in place of Pm, and only the DFT relaxation tells the two apart. There Pm is trivalent, with its 4f electrons held in the core, so their levels are left out of the gap.", "check_against_measurements": "This method missed its check: for six elements, differences between mean shifts were 0.32 V off, where 0.25 was allowed and predicting no change gives 0.44. That supports a large change's direction, and not its size. The other quantities are unchecked. No measured shift was compared for Lu. No measured shift was compared for Pm.", "limits": "There is no silicon channel, gate metal or fixed charge, and the layer was put at the interface by hand. The potentials have no explicit long-range electrostatics. PET-MAD's energies favour large dipoles more than r²SCAN's do, so it probably exaggerates differences between layers. The slab's free faces can set its gap. The melt's height is fixed by an assumed volume for each oxide, which the added thickness mostly repeats.", "note": "This is one small glass. Its step scatters from glass to glass by 0.6 to 1.2 V, depending on the layer, so only the mean of many is a prediction. A state's shares are as our DFT code divides it among the atoms, and another division would give other shares.", "caution": "Some of these results are doubtful; see the notes after them.", "zero_of_the_shifts": "The blank only adds HfO₂ to HfO₂, which should shift nothing, yet its vacuum step lies 0.26 ± 0.05 V from that of the stack with no layer, for an unknown cause. So the zero of these shifts is unsure by about that much, and those from the blank were mostly more negative than the measured ones.", "threshold_shift_of_all_cells_V": {"mean": -0.288, "standard_error": 0.068, "cells": 128, "mean_from_the_stack_with_no_layer": -0.024}, "r2SCAN": {"vacuum_step_hafnia_less_silica_eV": -1.256, "slab_gap_eV": 4.098, "highest_filled_state_shares": {"O": 0.94, "Si": 0.0, "Hf": 0.05, "Lu": 0.01, "Pm": 0.0}, "lowest_empty_state_shares": {"O": 0.48, "Si": 0.02, "Hf": 0.37, "Lu": 0.02, "Pm": 0.1}, "threshold_shift_V": -0.384, "largest_force_left_eV_per_angstrom": 0.116, "dopants": {"Lu": {"effective_coordination_number": 5.37, "oxygen_bond_angstrom": 2.206, "share_of_its_oxygens_on_Si": 0.44, "share_of_its_oxygens_on_Hf": 0.59}, "Pm": {"effective_coordination_number": 5.03, "oxygen_bond_angstrom": 2.379, "share_of_its_oxygens_on_Si": 0.9, "share_of_its_oxygens_on_Hf": 0.5}}, "Si_O_Si_bridges": 38, "oxygens_on_one_Si": 20, "O_O_bonds": 0}, "HSE06_on_that_structure": {"vacuum_step_hafnia_less_silica_eV": -1.363, "slab_gap_eV": 5.128}, "structure_from_the_learned_potentials": {"cell_angstrom": [10.5, 10.5, 29.0], "elements": "O O Si O Si O Si O O O O Si O Si O O Si O O O O O O Si O O O O Si O O O Si Si Si O O Si O O Si O Si O O Si Si O O Si O Si Si O Si Si O O O O O O O O O O O Si O O Si Si O O Hf Hf O O O Hf Hf O O O O Hf Hf O Hf O Hf Hf O O O O O O O Hf Hf O O O O O O O O O Hf Hf O O O Hf Hf O O Hf O Hf O O O O Hf O Hf Hf O Hf Hf O O O O O Hf O Hf O O O Lu Lu O Lu O O O Lu O O O Pm O Lu O O O Lu O Pm", "tags": "00001100111011010101000000110000100001011011001110101111010001100100101011122122111212212221211121221111211112211212122221222111222112221212122111111111111111111111", "positions_angstrom": [[2.664, 7.051, 7.53], [5.564, 3.476, 8.001], [6.219, 0.589, 7.031], [2.446, 10.055, 8.941], [5.619, 3.485, 11.391], [4.793, 9.162, 14.22], [6.163, 3.412, 6.501], [1.375, 8.033, 5.497], [2.31, 1.366, 11.806], [6.47, 6.809, 9.864], [5.076, 7.823, 12.003], [8.824, 4.387, 7.319], [10.435, 0.673, 12.546], [3.101, 5.422, 14.207], [7.292, 1.156, 8.143], [8.915, 6.694, 10.3], [5.41, 6.345, 6.007], [3.967, 6.851, 10.006], [6.736, 7.254, 5.698], [0.413, 10.208, 10.259], [0.376, 8.959, 7.749], [8.032, 5.595, 7.999], [9.531, 3.603, 8.559], [0.558, 3.048, 8.581], [3.46, 4.846, 8.58], [6.916, 9.828, 6.297], [4.2, 3.352, 10.526], [8.318, 0.953, 10.872], [0.179, 8.973, 6.15], [4.008, 6.889, 5.313], [3.392, 2.081, 8.602], [5.607, 4.732, 5.684], [8.84, 6.469, 11.942], [7.649, 8.38, 6.489], [3.836, 6.4, 8.457], [9.908, 4.815, 6.178], [5.872, 1.86, 6.034], [1.176, 0.186, 11.611], [5.21, 6.528, 7.606], [1.3, 7.764, 9.888], [9.438, 3.784, 13.38], [7.77, 8.082, 8.099], [8.78, 0.862, 12.447], [7.406, 6.815, 12.593], [9.162, 8.438, 5.851], [3.307, 0.58, 7.979], [7.855, 6.791, 9.072], [2.778, 8.985, 16.031], [9.147, 4.853, 12.216], [0.934, 4.253, 6.073], [10.043, 7.306, 12.586], [4.21, 3.451, 8.865], [7.055, 1.328, 9.862], [7.441, 7.591, 15.172], [1.095, 9.162, 9.171], [3.836, 9.958, 15.311], [0.987, 2.714, 5.451], [5.783, 0.459, 10.372], [1.383, 4.032, 7.602], [1.86, 5.415, 5.44], [4.829, 0.07, 7.727], [1.1, 3.208, 10.076], [8.569, 2.361, 13.221], [2.594, 0.757, 6.524], [7.766, 3.491, 6.519], [5.554, 5.119, 11.586], [0.278, 0.039, 5.644], [2.464, 6.873, 5.91], [6.747, 2.91, 10.362], [0.528, 1.597, 7.833], [5.321, 6.626, 10.934], [1.073, 1.298, 6.303], [8.105, 10.24, 13.365], [2.081, 9.429, 12.176], [6.443, 7.073, 18.489], [2.536, 8.81, 23.266], [1.066, 8.813, 21.872], [4.684, 5.931, 14.335], [9.037, 8.821, 21.665], [2.538, 1.808, 23.265], [6.292, 0.096, 17.733], [5.67, 8.78, 17.851], [6.56, 2.962, 16.522], [1.391, 0.061, 23.687], [7.881, 10.486, 19.091], [2.537, 5.306, 23.263], [10.454, 3.559, 22.15], [7.61, 5.391, 17.851], [7.791, 5.312, 23.25], [3.835, 7.059, 23.636], [5.2, 7.06, 22.16], [3.34, 1.949, 19.542], [3.834, 0.059, 23.641], [5.102, 5.425, 18.045], [0.617, 8.834, 18.105], [9.558, 2.536, 17.582], [9.037, 1.81, 21.668], [1.479, 1.834, 18.881], [1.069, 5.309, 21.867], [5.198, 0.06, 22.163], [3.706, 5.602, 19.516], [7.776, 3.512, 19.57], [5.16, 1.706, 18.518], [5.134, 6.974, 20.067], [3.783, 8.814, 21.68], [9.052, 4.279, 14.884], [10.434, 7.185, 20.074], [4.85, 3.683, 20.052], [2.294, 6.088, 15.452], [6.313, 8.812, 21.867], [5.201, 3.559, 22.16], [9.032, 5.27, 19.484], [10.209, 0.815, 15.233], [6.315, 1.808, 21.873], [7.864, 7.057, 19.897], [10.456, 7.061, 22.149], [1.798, 8.968, 19.704], [9.088, 7.064, 23.618], [6.644, 0.058, 23.685], [7.79, 8.812, 23.252], [9.041, 5.312, 21.665], [9.157, 8.676, 19.354], [1.39, 3.56, 23.687], [9.086, 0.063, 23.628], [3.787, 1.807, 21.679], [10.494, 10.272, 20.079], [0.873, 3.496, 17.95], [3.124, 3.762, 14.101], [7.792, 1.809, 23.256], [10.452, 0.063, 22.153], [3.835, 3.556, 23.636], [1.255, 1.785, 14.601], [6.196, 3.679, 18.425], [6.315, 5.312, 21.866], [6.646, 3.564, 23.681], [1.393, 7.058, 23.681], [1.554, 2.839, 16.159], [9.085, 3.562, 23.621], [1.58, 7.57, 16.735], [3.787, 5.306, 21.68], [5.957, 7.4, 13.88], [1.069, 1.812, 21.871], [6.646, 7.062, 23.68], [7.629, 0.283, 16.264], [2.168, 3.537, 11.772], [8.548, 2.2, 15.846], [3.1, 10.426, 19.603], [9.287, 1.67, 19.499], [0.517, 3.279, 13.308], [3.045, 0.68, 14.452], [5.428, 2.579, 12.716], [1.458, 7.434, 11.882], [2.474, 5.719, 12.691], [10.386, 7.728, 15.713], [8.384, 8.01, 17.614], [4.858, 2.554, 15.007], [10.333, 5.382, 17.789], [8.919, 6.208, 16.241], [10.346, 3.704, 19.975], [4.803, 0.411, 16.189], [2.564, 7.201, 18.757], [8.84, 9.336, 15.243], [2.664, 4.033, 18.793], [4.395, 10.336, 11.982]]}, "structure_after_r2SCAN": {"cell_angstrom": [10.5, 10.5, 29.0], "elements": "O O Si O Si O Si O O O O Si O Si O O Si O O O O O O Si O O O O Si O O O Si Si Si O O Si O O Si O Si O O Si Si O O Si O Si Si O Si Si O O O O O O O O O O O Si O O Si Si O O Hf Hf O O O Hf Hf O O O O Hf Hf O Hf O Hf Hf O O O O O O O Hf Hf O O O O O O O O O Hf Hf O O O Hf Hf O O Hf O Hf O O O O Hf O Hf Hf O Hf Hf O O O O O Hf O Hf O O O Lu Lu O Lu O O O Lu O O O Pm O Lu O O O Lu O Pm", "tags": "00001100111011010101000000110000100001011011001110101111010001100100101011122122111212212221211121221111211112211212122221222111222112221212122111111111111111111111", "positions_angstrom": [[2.664, 7.051, 7.53], [5.564, 3.476, 8.001], [6.219, 0.589, 7.031], [2.446, 10.055, 8.941], [5.707, 3.484, 11.39], [5.121, 9.342, 14.052], [6.163, 3.412, 6.501], [1.375, 8.033, 5.497], [2.426, 1.459, 11.754], [6.506, 6.675, 9.842], [5.221, 7.903, 11.898], [8.824, 4.387, 7.319], [10.591, 0.748, 12.441], [3.292, 5.514, 13.991], [7.292, 1.156, 8.143], [8.986, 6.853, 10.212], [5.41, 6.345, 6.007], [3.992, 6.852, 9.998], [6.736, 7.254, 5.698], [0.436, 10.23, 10.22], [0.376, 8.959, 7.749], [8.032, 5.595, 7.999], [9.531, 3.603, 8.559], [0.558, 3.048, 8.581], [3.46, 4.846, 8.58], [6.916, 9.828, 6.297], [4.293, 3.329, 10.507], [8.452, 0.988, 10.722], [0.179, 8.973, 6.15], [4.008, 6.889, 5.313], [3.392, 2.081, 8.602], [5.607, 4.732, 5.684], [8.919, 6.42, 11.79], [7.649, 8.38, 6.489], [3.836, 6.4, 8.457], [9.908, 4.815, 6.178], [5.872, 1.86, 6.034], [1.312, 0.273, 11.476], [5.21, 6.528, 7.606], [1.31, 7.762, 9.879], [9.627, 3.822, 12.997], [7.77, 8.082, 8.099], [8.927, 0.882, 12.275], [7.51, 6.696, 12.511], [9.162, 8.438, 5.851], [3.307, 0.58, 7.979], [7.871, 6.797, 9.046], [3.109, 8.962, 15.769], [9.253, 4.788, 11.782], [0.934, 4.253, 6.073], [10.107, 7.125, 12.6], [4.21, 3.451, 8.865], [7.103, 1.359, 9.838], [7.611, 7.685, 15.049], [1.103, 9.156, 9.157], [4.092, 10.048, 15.139], [0.987, 2.714, 5.451], [5.85, 0.508, 10.388], [1.383, 4.032, 7.602], [1.86, 5.415, 5.44], [4.829, 0.07, 7.727], [1.123, 3.184, 10.057], [8.751, 2.405, 13.013], [2.594, 0.757, 6.524], [7.766, 3.491, 6.519], [5.539, 5.116, 11.599], [0.278, 0.039, 5.644], [2.464, 6.873, 5.91], [6.832, 2.946, 10.344], [0.528, 1.597, 7.833], [5.35, 6.618, 10.912], [1.073, 1.298, 6.303], [8.284, 10.242, 13.165], [2.214, 9.52, 12.042], [6.917, 7.505, 17.894], [2.993, 9.273, 22.715], [1.523, 9.276, 21.321], [4.806, 6.126, 14.212], [9.494, 9.284, 21.114], [2.995, 2.271, 22.714], [6.621, 0.495, 17.412], [5.995, 9.197, 17.52], [6.83, 3.321, 16.066], [1.848, 0.524, 23.135], [8.318, 11.007, 18.636], [2.994, 5.769, 22.712], [10.911, 4.022, 21.599], [8.14, 5.799, 17.325], [8.248, 5.775, 22.699], [4.292, 7.522, 23.085], [5.657, 7.524, 21.609], [3.701, 2.415, 19.033], [4.291, 0.522, 23.09], [5.588, 5.859, 17.49], [0.944, 9.187, 17.63], [10.001, 3.086, 16.992], [9.494, 2.274, 21.117], [1.77, 2.339, 18.422], [1.526, 5.772, 21.316], [5.655, 0.523, 21.612], [4.193, 6.022, 18.979], [8.246, 3.952, 19.05], [5.524, 2.151, 18.072], [5.596, 7.37, 19.512], [4.24, 9.277, 21.129], [9.256, 4.48, 14.433], [10.824, 7.591, 19.542], [5.294, 4.158, 19.527], [2.409, 6.01, 15.26], [6.769, 9.275, 21.316], [5.658, 4.023, 21.608], [9.531, 5.757, 18.952], [10.444, 0.948, 15.072], [6.772, 2.272, 21.322], [8.297, 7.504, 19.335], [10.913, 7.524, 21.598], [2.211, 9.398, 19.165], [9.544, 7.527, 23.067], [7.101, 0.522, 23.134], [8.246, 9.275, 22.7], [9.497, 5.776, 21.114], [9.561, 9.172, 18.86], [1.847, 4.024, 23.136], [9.543, 0.526, 23.077], [4.244, 2.27, 21.128], [10.955, 10.722, 19.539], [1.377, 3.922, 17.297], [3.404, 3.896, 13.728], [8.249, 2.272, 22.705], [10.909, 0.526, 21.602], [4.292, 4.019, 23.084], [1.487, 1.753, 14.264], [6.654, 4.124, 17.932], [6.772, 5.775, 21.314], [7.102, 4.027, 23.13], [1.85, 7.521, 23.13], [2.118, 2.848, 15.727], [9.542, 4.025, 23.07], [1.717, 7.629, 16.462], [4.243, 5.77, 21.128], [6.134, 7.508, 13.747], [1.525, 2.275, 21.32], [7.103, 7.526, 23.128], [7.768, 0.648, 15.841], [2.339, 3.691, 11.627], [8.761, 2.486, 15.445], [3.455, 10.908, 19.036], [9.854, 2.171, 18.936], [0.696, 3.344, 13.082], [3.277, 0.665, 14.175], [5.582, 2.553, 12.706], [1.497, 7.536, 11.886], [2.615, 5.872, 12.52], [10.68, 7.976, 15.256], [8.718, 8.64, 17.132], [4.917, 2.682, 14.912], [10.885, 5.926, 17.209], [9.28, 6.353, 15.568], [10.834, 4.225, 19.414], [4.93, 0.627, 16.007], [2.911, 7.544, 18.386], [9.078, 9.565, 15.117], [3.196, 4.401, 18.119], [4.478, 10.392, 11.991]]}, "notes_on_the_results": {"known_limit": "Where our DFT code holds a lanthanide's 4f shell in the core, it uses pslibrary's PAW files with an added f projector. That projector was set by agreement with VASP, so a repeat in VASP isn't wholly independent. "}, "run_times": ["melt and quench of 2 cells with the learned potential PET-MAD, 64 runs (164 atoms): 2,552 to 5,030 s each on 4 vCPUs (AMD EPYC, Intel Xeon).", "r²SCAN relaxation in our DFT code, 128 runs (164 atoms): 147 to 1,136 s each on 16 vCPUs (AMD EPYC, Intel Xeon).", "HSE06 single point in our DFT code, 4 runs (164 atoms): 464 to 1,301 s each on 16 vCPUs (AMD EPYC, Intel Xeon)."]}